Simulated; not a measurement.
{"film": "silicon-rich hydrogenated amorphous silicon nitride (SiN:H) with 13% H", "gas": "HCl", "bond": "Si–H", "reaction": "Si–H + HCl → Si–Cl + H₂", "method": "Plane-wave PAW DFT in VASP 6.6.1, at Γ, in fixed periodic cells with one molecule and no spin. The learned potential PET-MAD, with D3(BJ), proposed paths from each bond's roomiest sides, chose the bonds that DFT repeats, and chose the optimiser's steps. r²SCAN+rVV10 converged every minimum and saddle on its own forces at 400 eV, and relaxed down both sides of each saddle. Vibrations, and the energies that an outcome or a doubt quotes, are also at those settings. The other energies are single points at those structures, at 600 eV and with harder PAW datasets for most non-metals, in r²SCAN+rVV10, r²SCAN, rev-vdW-DF2 and PBE0-D3(BJ), of which the last three may prefer other structures. The top and the products were also tried as a triplet and with opposed spins, in r²SCAN+rVV10.", "cells": "The film is modelled by 5 periodic cells, with no surface, which were chosen from 12 for a low energy and a wide gap. Each was built from chosen groups, with no dangling bond, by Wooten, Winer and Weaire's bond switching on our own rough springs, at a chosen 2.6 g/cm³, so its chemistry is assumed, and a deposited film has more defects. The learned potential PET-MAD-S 1.6 then relaxed each, with or without a brief anneal, and kept whichever of 50 or more local disturbances lowered it, and r²SCAN+rVV10 relaxed it to zero stress. This record uses 3 of them, with their atoms relaxed again in VASP.", "atoms_in_a_cell": {"Si": 52, "N": 56, "H": 16}, "check_against_measurements": "These reactions missed our check against the literature, which is thin, and covers only H₂O and H₂ at Si–O, Ge–O, Si–Si and Si–N. With zero-point energies, r²SCAN+rVV10's lowest energies of reaction were 0.5 to 1.6 eV under four measured enthalpies, in silica, a sodium silicate and amorphous silicon, with one sign right. That mean error of 1.1 eV, or 530% of their size, misses both our first mark of 35% and the looser 0.3 eV that replaced it. Looking afterwards, we found each measured value between our lowest and typical ones, so these quickly made cells' most strained bonds are probably weaker than those that such measurements see. Only two of three measured orders were right, as H₂ came out harder to free from silicon than from its nitride. Two barriers met their mark of 25% on average, which says little: H₂'s release from silicon was 36% too high, and SiO₂'s typical barrier for H₂O matched a value that a model only extrapolates from the growth of cracks.", "known_errors": "In 14 such reactions of small molecules, all four functionals put the top too low against CCSD(T), by 0.16 to 0.23 eV on average (12 to 18%). So their agreement doesn't bound the error, and a rate may be 10³ to 10⁴ times too high at 25 °C, though tunnelling would raise the true one. Their energies of reaction were 0.03 to 0.05 eV off (4 to 8%). At 26 bonds in films, none of them a sulphide or selenide, our second DFT code agreed in r²SCAN+rVV10 to about 0.01 eV (1 to 2%). So did a 2×2×2 mesh, but for In₂O₃ and silicon's Si–Si, where it was 0.05 to 0.08 eV higher (3 to 13%). The search can miss the molecule's lowest pose near a bond, which leaves a barrier too low. The rest is by the learned potential. In a cell twice as wide, tops moved by 0.05 eV on average (3%) and products by 0.08 eV (13%), mostly down. The choice of random bonds leaves a typical value unsure by about 0.2 eV (11% of a top, and 27% of an energy of reaction), and a lowest value depends on these cells' few most strained bonds. In eight cases of silicon's compounds with no metal, a search with twice the effort moved no lowest or median top or energy of reaction by over 0.07 eV (7% of their mean size).", "definitions": "The molecule H–Y splits across one of the film's bonds M–X, to give M–Y and X–H. Here M is Si, X is H, and Y is the molecule's Cl. Energies over the free gas include the strain of making room in a cell of fixed volume, which a surface would spare, and which can outweigh the bonds' own energies in a dense film or for a large molecule. The molecule reacts alone, inside the film. A second molecule, a surface, a charge or a radical can lower the barrier greatly. Other reactions, as where H goes to an atom that isn't bonded to M, weren't searched, and may be easier or end lower. These products too may lie lower once they have moved further apart. The top is the path's highest saddle, and the barrier counts from the lowest minimum found before it, which is usually the intact molecule near the bond or bound to M. Its way through the film to that minimum isn't included, and may be the slower step. The potential also proposed other forms of the molecule and of the products near the path's two ends, and the ways between those and the path weren't followed. The energy of reaction is that of the products' lowest form found, with the molecule that leaves taken to the gas. Where the film relaxed lower once the gas was taken away, energies count from that. Rates are for one bond, by harmonic transition-state theory, with no tunnelling or back reaction. Only the molecule, M, X and X's own H vibrate, none more softly than 60 cm⁻¹. A prefactor goes with the barrier as given, and so holds the zero-point term. The rate at 1 bar is the rate once there times the chance that a molecule is there, in equilibrium with an ideal gas, and free energies have each gas at 1 bar. The film needn't last at these temperatures.", "search": "The cells have 36 such bonds. The potential searched 24 at random, and 12 more whose tops or products were their cell's lowest in a quicker look at the rest. At the random ones it found a saddle at 12, the molecule splitting at another bond first at 6, products that didn't last at 3, no path at 2 and the molecule falling apart once it was put there at 1. Those counts aren't DFT's. At each bond with a barrier the potential then tried eight more poses of the intact molecule, and any in which the film had moved far or settled was passed over. DFT relaxed the lowest if it looked likely to add at least 0.08 eV and a tenth to the barrier, beyond any lasting change of the film at the path's start. ", "summary_eV": {"the lowest top over the free gas": {"r²SCAN+rVV10": 0.17, "r²SCAN": 0.49, "rev-vdW-DF2": 0.07, "PBE0-D3(BJ)": 0.18, "note": "By the potential, the molecule splits at another bond first at 6 of 24 random bonds, so it may have easier ways to react."}, "the barrier at the bond with the lowest top": {"r²SCAN+rVV10": 0.55, "r²SCAN": 0.57, "rev-vdW-DF2": 0.41, "PBE0-D3(BJ)": 0.59, "note": "By the potential, the molecule splits at another bond first at 6 of 24 random bonds, so it may have easier ways to react."}, "the lowest energy of reaction": {"r²SCAN+rVV10": -1.29, "r²SCAN": -1.09, "rev-vdW-DF2": -1.27, "PBE0-D3(BJ)": -1.24}, "a typical top over the free gas": {"r²SCAN+rVV10": 1.37, "r²SCAN": 1.71, "rev-vdW-DF2": 1.33, "PBE0-D3(BJ)": 1.36, "note": "It's over 3 bonds. The potential found a path of this reaction's own at only 13 of 24 random bonds. A doubt at one of them: The path's stretches weren't all joined by saddles' own descents, so it may have a further hump."}, "a typical barrier": {"r²SCAN+rVV10": 1.48, "r²SCAN": 1.5, "rev-vdW-DF2": 1.41, "PBE0-D3(BJ)": 1.56, "note": "It's over 3 bonds. The potential found a path of this reaction's own at only 13 of 24 random bonds. A doubt at one of them: The path's stretches weren't all joined by saddles' own descents, so it may have a further hump."}, "a typical energy of reaction": {"r²SCAN+rVV10": -0.48, "r²SCAN": -0.27, "rev-vdW-DF2": -0.46, "PBE0-D3(BJ)": -0.48, "note": "It's over 3 bonds. The potential found a path of this reaction's own at only 13 of 24 random bonds."}}, "methods_agree_on": {"the sign of the lowest energy of reaction": true, "the sign of a typical energy of reaction": true, "the order of the bonds' tops": true, "the order of their energies of reaction": true}, "bonds": [{"cell": 1, "atoms_M_and_X": [1, 111], "chosen_for": "being typical", "outcome": "The path has one saddle.", "over_the_free_gas_and_the_bare_film_eV": {"before the top": {"r²SCAN+rVV10": -0.46, "r²SCAN": -0.12, "rev-vdW-DF2": -0.43, "PBE0-D3(BJ)": -0.5}, "top": {"r²SCAN+rVV10": 1.27, "r²SCAN": 1.62, "rev-vdW-DF2": 1.22, "PBE0-D3(BJ)": 1.32}, "products": {"r²SCAN+rVV10": -0.85, "r²SCAN": -0.64, "rev-vdW-DF2": -0.83, "PBE0-D3(BJ)": -0.81}}, "barrier_eV": {"r²SCAN+rVV10": 1.73, "r²SCAN": 1.74, "rev-vdW-DF2": 1.65, "PBE0-D3(BJ)": 1.82}, "r²SCAN+rVV10": {"zero-point_energies_to_add_eV": {"before the top": 0.06, "top": 0.02, "products": -0.11}, "top's_imaginary_wavenumber_with_the_rest_of_the_film_held_per_cm": 562, "bare_film": {"M's_neighbours_Å": "H 1.48, N 1.70, N 1.73, N 1.75", "X's_neighbours_Å": "Si 1.48", "distances_Å": {"M–X": 1.48}, "Bader_charges": {"M": 3.01, "X": -0.68}, "gap_at_Γ_eV": {"r²SCAN+rVV10": 2.51, "PBE0-D3(BJ)": 3.99}}, "before the top": {"distances_Å": {"M–X": 1.47, "M–Y": 3.81, "Y–H": 1.33, "X–H": 2.84}, "Bader_charges": {"M": 3.01, "X": -0.67, "Y": -0.43, "H": 0.36}, "Y's_neighbours_Å": "H 1.33", "gap_at_Γ_eV": {"r²SCAN+rVV10": 2.49, "PBE0-D3(BJ)": 3.97}}, "top": {"distances_Å": {"M–X": 1.74, "M–Y": 2.73, "Y–H": 1.76, "X–H": 0.86}, "Bader_charges": {"M": 3.01, "X": -0.3, "Y": -0.65, "H": 0.17}, "gap_at_Γ_eV": {"r²SCAN+rVV10": 2.46, "PBE0-D3(BJ)": 3.93}}, "products": {"distances_Å": {"M–Y": 2.07}, "Bader_charges": {"M": 3.06, "Y": -0.76}, "Y's_neighbours_Å": "Si 2.07", "gap_at_Γ_eV": {"r²SCAN+rVV10": 2.5, "PBE0-D3(BJ)": 3.99}}, "atoms_about_M_at_the_top_Å": "Si(M) 0.00 0.00 0.00; N -1.39 0.64 0.68; N -0.14 0.29 -1.70; N 1.51 0.71 0.48; H(X) -0.74 -1.50 -0.47; H(H) -0.40 -1.76 0.27; Cl(Y) 0.53 -2.03 1.74; Si 1.44 0.65 -2.29; Si -1.34 2.08 1.60; Si -2.93 -0.12 0.36; Si -1.76 0.41 -2.39; N -2.80 -0.56 -1.36; H 2.86 -1.49 -0.03; H 0.72 -2.98 -1.11; N -0.02 -3.65 -1.36; H -0.54 -2.37 4.41", "rates": {"25 °C": {"log10_prefactor_per_s": 13.4, "log10_rate_once_there_per_s": -15.9, "log10_rate_at_1_bar_per_s": -16.3, "its_range_over_the_methods": [-22.0, -15.3], "free_energy_of_reaction_eV": -0.82}, "400 °C": {"log10_prefactor_per_s": 13.2, "log10_rate_once_there_per_s": 0.2, "log10_rate_at_1_bar_per_s": -4.0, "its_range_over_the_methods": [-6.5, -3.6], "free_energy_of_reaction_eV": -0.73}, "900 °C": {"log10_prefactor_per_s": 13.1, "log10_rate_once_there_per_s": 5.7, "log10_rate_at_1_bar_per_s": 0.4, "its_range_over_the_methods": [-1.1, 0.6], "free_energy_of_reaction_eV": -0.63}}}}, {"cell": 2, "atoms_M_and_X": [7, 115], "chosen_for": "being typical", "outcome": "The path has 2 saddles.", "over_the_free_gas_and_the_bare_film_eV": {"before the top": {"r²SCAN+rVV10": 0.45, "r²SCAN": 0.81, "rev-vdW-DF2": 0.49, "PBE0-D3(BJ)": 0.31}, "top": {"r²SCAN+rVV10": 1.46, "r²SCAN": 1.84, "rev-vdW-DF2": 1.39, "PBE0-D3(BJ)": 1.44}, "products": {"r²SCAN+rVV10": -0.35, "r²SCAN": -0.12, "rev-vdW-DF2": -0.33, "PBE0-D3(BJ)": -0.36}}, "barrier_eV": {"r²SCAN+rVV10": 1.01, "r²SCAN": 1.03, "rev-vdW-DF2": 0.9, "PBE0-D3(BJ)": 1.13}, "r²SCAN+rVV10": {"zero-point_energies_to_add_eV": {"before the top": 0.06, "top": 0.0, "products": -0.1}, "top's_imaginary_wavenumber_with_the_rest_of_the_film_held_per_cm": 111, "each_step's_start,_saddle_and_end_over_the_path's_start,_at_the_search's_settings,_eV": [[0.0, 0.52, 0.49], [0.66, 1.03, -0.37]], "bare_film": {"M's_neighbours_Å": "H 1.48, N 1.75, N 1.77, Si 2.41", "X's_neighbours_Å": "Si 1.48", "distances_Å": {"M–X": 1.48}, "Bader_charges": {"M": 2.14, "X": -0.65}, "gap_at_Γ_eV": {"r²SCAN+rVV10": 2.65, "PBE0-D3(BJ)": 4.09}}, "before the top": {"distances_Å": {"M–X": 1.51, "M–Y": 3.53, "Y–H": 1.32, "X–H": 1.51}, "Bader_charges": {"M": 2.06, "X": -0.65, "Y": -0.39, "H": 0.33}, "Y's_neighbours_Å": "H 1.32", "gap_at_Γ_eV": {"r²SCAN+rVV10": 2.71, "PBE0-D3(BJ)": 4.14}}, "top": {"distances_Å": {"M–X": 2.47, "M–Y": 3.15, "Y–H": 2.37, "X–H": 0.76}, "Bader_charges": {"M": 1.74, "X": -0.06, "Y": -0.73, "H": 0.04}, "gap_at_Γ_eV": {"r²SCAN+rVV10": 2.21, "PBE0-D3(BJ)": 3.69}}, "products": {"distances_Å": {"M–Y": 2.09}, "Bader_charges": {"M": 2.05, "Y": -0.76}, "Y's_neighbours_Å": "Si 2.09", "gap_at_Γ_eV": {"r²SCAN+rVV10": 2.66, "PBE0-D3(BJ)": 4.1}}, "atoms_about_M_at_the_top_Å": "Si(M) 0.00 0.00 0.00; N -0.63 -1.18 -1.02; N 1.47 0.57 -0.65; H(H) -0.22 -1.49 1.86; Si -1.16 1.62 1.37; H(X) -0.78 -1.04 2.09; Si 0.50 -1.73 -2.30; Cl(Y) 1.12 -2.90 0.49; N -2.54 0.78 1.92; N 2.24 -1.68 -1.99; H 1.22 -1.39 3.20; H -0.67 -4.00 1.80; N -2.77 -2.55 2.55; H 1.62 -5.00 1.83", "rates": {"25 °C": {"log10_prefactor_per_s": 13.8, "log10_rate_once_there_per_s": -3.2, "log10_rate_at_1_bar_per_s": -19.3, "its_range_over_the_methods": [-25.7, -18.1], "free_energy_of_reaction_eV": -0.31}, "400 °C": {"log10_prefactor_per_s": 13.7, "log10_rate_once_there_per_s": 6.2, "log10_rate_at_1_bar_per_s": -5.3, "its_range_over_the_methods": [-8.1, -4.7], "free_energy_of_reaction_eV": -0.21}, "900 °C": {"log10_prefactor_per_s": 13.8, "log10_rate_once_there_per_s": 9.5, "log10_rate_at_1_bar_per_s": -0.2, "its_range_over_the_methods": [-1.8, 0.1], "free_energy_of_reaction_eV": -0.1}}}, "doubts": ["Some of these results are doubtful; see the notes after them."], "notes_on_the_results": {"doubts": ["The path's stretches weren't all joined by saddles' own descents, so it may have a further hump."]}}, {"cell": 3, "atoms_M_and_X": [20, 116], "chosen_for": "being typical", "outcome": "The path has one saddle. The barrier counts from another minimum of the molecule's, which lies 0.29 eV under the path's start.", "over_the_free_gas_and_the_bare_film_eV": {"before the top": {"r²SCAN+rVV10": -0.34, "r²SCAN": -0.04, "rev-vdW-DF2": -0.3, "PBE0-D3(BJ)": -0.41}, "top": {"r²SCAN+rVV10": 1.36, "r²SCAN": 1.68, "rev-vdW-DF2": 1.37, "PBE0-D3(BJ)": 1.32}, "products": {"r²SCAN+rVV10": -0.25, "r²SCAN": -0.04, "rev-vdW-DF2": -0.21, "PBE0-D3(BJ)": -0.27}}, "barrier_eV": {"r²SCAN+rVV10": 1.7, "r²SCAN": 1.72, "rev-vdW-DF2": 1.67, "PBE0-D3(BJ)": 1.72}, "r²SCAN+rVV10": {"zero-point_energies_to_add_eV": {"before the top": 0.06, "top": 0.02, "products": -0.09}, "top's_imaginary_wavenumber_with_the_rest_of_the_film_held_per_cm": 269, "bare_film": {"M's_neighbours_Å": "H 1.49, N 1.73, Si 2.34, Si 2.36", "X's_neighbours_Å": "Si 1.49", "distances_Å": {"M–X": 1.49}, "Bader_charges": {"M": 1.41, "X": -0.66}, "gap_at_Γ_eV": {"r²SCAN+rVV10": 2.65, "PBE0-D3(BJ)": 4.08}}, "before the top": {"distances_Å": {"M–X": 1.49, "M–Y": 4.86, "Y–H": 1.3, "X–H": 4.24}, "Bader_charges": {"M": 1.36, "X": -0.66, "Y": -0.36, "H": 0.33}, "Y's_neighbours_Å": "H 1.30", "gap_at_Γ_eV": {"r²SCAN+rVV10": 2.65, "PBE0-D3(BJ)": 4.07}}, "top": {"distances_Å": {"M–X": 1.81, "M–Y": 2.87, "Y–H": 2.07, "X–H": 0.81}, "Bader_charges": {"M": 1.02, "X": -0.12, "Y": -0.68, "H": 0.02}, "gap_at_Γ_eV": {"r²SCAN+rVV10": 2.21, "PBE0-D3(BJ)": 3.64}}, "products": {"distances_Å": {"M–Y": 2.1}, "Bader_charges": {"M": 1.2, "Y": -0.77}, "Y's_neighbours_Å": "Si 2.10", "gap_at_Γ_eV": {"r²SCAN+rVV10": 2.59, "PBE0-D3(BJ)": 4.03}}, "atoms_about_M_at_the_top_Å": "Si(M) 0.00 0.00 0.00; N 0.49 0.28 -1.59; H(X) 0.21 -0.24 1.78; H(H) 0.97 -0.18 1.53; Si -0.97 -2.11 -0.26; Si -1.94 1.35 0.08; Cl(Y) 2.64 0.80 0.80; Si 0.28 -1.07 -2.72; Si 1.16 1.75 -2.08; H 1.24 1.86 2.04; H 2.97 -0.77 -0.43; H -0.69 -0.55 3.19; N 1.49 2.95 -0.89; N 0.89 1.76 2.99; H 2.25 2.79 -0.23; N 3.45 -1.66 -0.56; N 1.56 -1.89 3.19; Si 0.22 -1.30 4.11", "rates": {"25 °C": {"log10_prefactor_per_s": 12.7, "log10_rate_once_there_per_s": -16.0, "log10_rate_at_1_bar_per_s": -18.1, "its_range_over_the_methods": [-23.4, -17.4], "free_energy_of_reaction_eV": -0.19}, "400 °C": {"log10_prefactor_per_s": 12.5, "log10_rate_once_there_per_s": -0.2, "log10_rate_at_1_bar_per_s": -4.9, "its_range_over_the_methods": [-7.3, -4.6], "free_energy_of_reaction_eV": -0.09}, "900 °C": {"log10_prefactor_per_s": 12.5, "log10_rate_once_there_per_s": 5.2, "log10_rate_at_1_bar_per_s": -0.3, "its_range_over_the_methods": [-1.6, -0.1], "free_energy_of_reaction_eV": 0.03}}}}, {"cell": 3, "atoms_M_and_X": [22, 112], "chosen_for": "a low top and low products", "outcome": "The path has one saddle.", "over_the_free_gas_and_the_bare_film_eV": {"before the top": {"r²SCAN+rVV10": -0.38, "r²SCAN": -0.08, "rev-vdW-DF2": -0.34, "PBE0-D3(BJ)": -0.41}, "top": {"r²SCAN+rVV10": 0.17, "r²SCAN": 0.49, "rev-vdW-DF2": 0.07, "PBE0-D3(BJ)": 0.18}, "products": {"r²SCAN+rVV10": -1.29, "r²SCAN": -1.09, "rev-vdW-DF2": -1.27, "PBE0-D3(BJ)": -1.24}}, "barrier_eV": {"r²SCAN+rVV10": 0.55, "r²SCAN": 0.57, "rev-vdW-DF2": 0.41, "PBE0-D3(BJ)": 0.59}, "r²SCAN+rVV10": {"zero-point_energies_to_add_eV": {"before the top": 0.04, "top": -0.01, "products": -0.1}, "top's_imaginary_wavenumber_with_the_rest_of_the_film_held_per_cm": 284, "bare_film": {"M's_neighbours_Å": "H 1.50, N 1.76, N 1.77, Si 2.56", "X's_neighbours_Å": "Si 1.50", "distances_Å": {"M–X": 1.5}, "Bader_charges": {"M": 2.15, "X": -0.66}, "gap_at_Γ_eV": {"r²SCAN+rVV10": 2.65, "PBE0-D3(BJ)": 4.08}}, "before the top": {"distances_Å": {"M–X": 1.53, "M–Y": 3.75, "Y–H": 1.34, "X–H": 1.27}, "Bader_charges": {"M": 2.09, "X": -0.63, "Y": -0.43, "H": 0.35}, "Y's_neighbours_Å": "H 1.34", "gap_at_Γ_eV": {"r²SCAN+rVV10": 2.66, "PBE0-D3(BJ)": 4.09}}, "top": {"distances_Å": {"M–X": 1.99, "M–Y": 3.52, "Y–H": 2.05, "X–H": 0.8}, "Bader_charges": {"M": 1.87, "X": -0.19, "Y": -0.72, "H": 0.16}, "gap_at_Γ_eV": {"r²SCAN+rVV10": 2.34, "PBE0-D3(BJ)": 3.75}}, "products": {"distances_Å": {"M–Y": 2.11}, "Bader_charges": {"M": 2.13, "Y": -0.78}, "Y's_neighbours_Å": "Si 2.11", "gap_at_Γ_eV": {"r²SCAN+rVV10": 2.65, "PBE0-D3(BJ)": 4.07}}, "atoms_about_M_at_the_top_Å": "Si(M) 0.00 0.00 0.00; N 0.99 -0.71 -1.21; N -0.58 -1.24 1.04; H(X) -1.61 -0.34 -1.12; H(H) -1.77 0.44 -1.08; Si 0.24 2.45 0.89; Si -0.72 -0.80 2.73; Cl(Y) -2.28 2.42 -1.16; N -0.27 -2.08 -3.10; Si -1.33 4.40 0.51; H -4.68 1.72 -2.67; H -3.56 4.59 -0.05; H -3.05 4.72 -2.20", "rates": {"25 °C": {"log10_prefactor_per_s": 13.5, "log10_rate_once_there_per_s": 4.2, "log10_rate_at_1_bar_per_s": 3.0, "its_range_over_the_methods": [-2.3, 4.8], "free_energy_of_reaction_eV": -1.26}, "400 °C": {"log10_prefactor_per_s": 13.5, "log10_rate_once_there_per_s": 9.3, "log10_rate_at_1_bar_per_s": 4.9, "its_range_over_the_methods": [2.5, 5.7], "free_energy_of_reaction_eV": -1.2}, "900 °C": {"log10_prefactor_per_s": 13.5, "log10_rate_once_there_per_s": 11.2, "log10_rate_at_1_bar_per_s": 5.8, "its_range_over_the_methods": [4.4, 6.2], "free_energy_of_reaction_eV": -1.13}}}}, {"cell": 3, "atoms_M_and_X": [51, 110], "chosen_for": "a low top", "outcome": "The path has one saddle. The barrier counts from another minimum of the molecule's, which lies 0.06 eV under the path's start.", "over_the_free_gas_and_the_bare_film_eV": {"before the top": {"r²SCAN+rVV10": -0.38, "r²SCAN": -0.08, "rev-vdW-DF2": -0.34, "PBE0-D3(BJ)": -0.41}, "top": {"r²SCAN+rVV10": 0.75, "r²SCAN": 1.07, "rev-vdW-DF2": 0.72, "PBE0-D3(BJ)": 0.74}, "products": {"r²SCAN+rVV10": -0.83, "r²SCAN": -0.62, "rev-vdW-DF2": -0.76, "PBE0-D3(BJ)": -0.81}}, "barrier_eV": {"r²SCAN+rVV10": 1.13, "r²SCAN": 1.14, "rev-vdW-DF2": 1.06, "PBE0-D3(BJ)": 1.14}, "r²SCAN+rVV10": {"zero-point_energies_to_add_eV": {"before the top": 0.05, "top": 0.02, "products": -0.11}, "top's_imaginary_wavenumber_with_the_rest_of_the_film_held_per_cm": 288, "bare_film": {"M's_neighbours_Å": "H 1.48, N 1.74, N 1.74, N 1.75", "X's_neighbours_Å": "Si 1.48", "distances_Å": {"M–X": 1.48}, "Bader_charges": {"M": 2.98, "X": -0.67}, "gap_at_Γ_eV": {"r²SCAN+rVV10": 2.65, "PBE0-D3(BJ)": 4.08}}, "before the top": {"distances_Å": {"M–X": 1.47, "M–Y": 3.51, "Y–H": 1.34, "X–H": 3.82}, "Bader_charges": {"M": 2.99, "X": -0.67, "Y": -0.43, "H": 0.35}, "Y's_neighbours_Å": "H 1.34", "gap_at_Γ_eV": {"r²SCAN+rVV10": 2.66, "PBE0-D3(BJ)": 4.09}}, "top": {"distances_Å": {"M–X": 1.76, "M–Y": 2.65, "Y–H": 1.9, "X–H": 0.83}, "Bader_charges": {"M": 3.01, "X": -0.23, "Y": -0.68, "H": 0.12}, "gap_at_Γ_eV": {"r²SCAN+rVV10": 2.6, "PBE0-D3(BJ)": 4.02}}, "products": {"distances_Å": {"M–Y": 2.07}, "Bader_charges": {"M": 3.05, "Y": -0.77}, "Y's_neighbours_Å": "Si 2.07", "gap_at_Γ_eV": {"r²SCAN+rVV10": 2.63, "PBE0-D3(BJ)": 4.06}}, "atoms_about_M_at_the_top_Å": "Si(M) 0.00 0.00 0.00; N 0.90 -0.07 1.45; N 0.45 -0.44 -1.61; N -0.40 1.69 -0.16; H(X) -1.75 -0.12 -0.09; H(H) -1.55 -0.89 0.15; Cl(Y) -0.64 -2.49 0.64; Si 2.11 0.06 -1.97; Si 0.55 2.61 -1.35; Si 0.33 -0.90 2.93; Si -1.68 2.47 0.81; H -1.96 -0.93 2.46; N -3.15 1.49 1.16; N -3.48 0.98 -1.50; Si -4.22 0.76 0.02; N -4.29 -0.92 0.45; H -3.09 -3.58 -0.33; H 0.10 -5.10 1.41", "rates": {"25 °C": {"log10_prefactor_per_s": 13.0, "log10_rate_once_there_per_s": -6.1, "log10_rate_at_1_bar_per_s": -7.5, "its_range_over_the_methods": [-12.8, -6.9], "free_energy_of_reaction_eV": -0.8}, "400 °C": {"log10_prefactor_per_s": 12.9, "log10_rate_once_there_per_s": 4.5, "log10_rate_at_1_bar_per_s": -0.1, "its_range_over_the_methods": [-2.5, 0.1], "free_energy_of_reaction_eV": -0.71}, "900 °C": {"log10_prefactor_per_s": 12.9, "log10_rate_once_there_per_s": 8.1, "log10_rate_at_1_bar_per_s": 2.6, "its_range_over_the_methods": [1.2, 2.7], "free_energy_of_reaction_eV": -0.61}}}}], "run_times": ["r²SCAN+rVV10 relaxation of the film alone, in VASP, 3 runs (124 atoms): 217 to 286 s each on 16 vCPUs (AMD EPYC, Intel Xeon).", "a search for the reaction's paths with the learned potential PET-MAD and D3(BJ), 3 runs (126 atoms): 7,067 to 8,365 s each on 8 vCPUs (AMD EPYC).", "r²SCAN+rVV10 search for the saddle and its two sides, in VASP, with the learned potential PET-MAD choosing the steps, 5 runs (126 atoms): 1,647 to 3,183 s each on 16 vCPUs (AMD EPYC, Intel Xeon).", "r²SCAN+rVV10 relaxation of the products, in VASP, with the learned potential PET-MAD choosing the steps, 10 runs (124 atoms): 148 to 438 s each on 16 vCPUs (AMD EPYC, Intel Xeon).", "r²SCAN+rVV10 relaxation of the film once the gas is taken out, in VASP, with the learned potential PET-MAD choosing the steps, 5 runs (124 atoms): 176 to 377 s each on 16 vCPUs (AMD EPYC, Intel Xeon).", "a search for the molecule's other poses with the learned potential PET-MAD and D3(BJ), 5 runs (126 atoms): 72 to 114 s each on 4 vCPUs (AMD EPYC, Intel Xeon).", "r²SCAN+rVV10 relaxation of the intact molecule, in VASP, with the learned potential PET-MAD choosing the steps, 2 runs (126 atoms): 106 to 195 s each on 16 vCPUs (AMD EPYC, Intel Xeon).", "single points in r²SCAN+rVV10, then rev-vdW-DF2, then r²SCAN, then PBE0-D3(BJ), in VASP, 20 runs (2 to 126 atoms): 162 to 2,394 s each on 16 vCPUs (AMD EPYC, Intel Xeon).", "r²SCAN+rVV10 vibrations of the reacting atoms, by finite differences, in VASP, 20 runs (124 to 126 atoms): 460 to 2,644 s each on 16 vCPUs (AMD EPYC, Intel Xeon).", "r²SCAN+rVV10 single points with no spin, opposed spins and as a triplet, in VASP, 10 runs (124 to 126 atoms): 365 to 887 s each on 16 vCPUs (AMD EPYC, Intel Xeon).", "r²SCAN+rVV10 relaxation and vibrations of the free gas, in VASP, 2 runs (2 atoms): 198 to 303 s each on 16 vCPUs (AMD EPYC, Intel Xeon)."]}